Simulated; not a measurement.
{"formula": "FeRh4ZnAl2", "space_group": "P4/mmm", "property": "plasma frequency and Fermi velocity", "method": {"name": "r²SCAN", "program": "The DFT code and BoltzTraP2 26.3.1", "known_error": "In our tests on 28 metals, its plasma frequencies missed the measured ones by 13% in the median and were mostly too high, most of all in the magnets Fe and FeSn, at 1.7 and 2.6 times the measured."}, "notes": ["BoltzTraP2 interpolated the bands from 189 irreducible k-points. The sums over the Fermi surface are at 300 K, without spin–orbit coupling. The plasma frequency is Drude's, unscreened. All electrons are taken to have one mean free path λ, which isn't calculated. Correlations that make electrons heavier are left out.", "These are the figures of the magnetic order that is given, and can change much with that order.", "The remaining notes are on the crystal's structure and ground state.", "r²SCAN puts the magnetic metals Cr, Fe and Co too low in energy beside many of their compounds, so one that has been made can seem unstable, most of all where that element is among its competing phases.", "r²SCAN can give a metal moments that are too large, or that the real one lacks, and can choose the wrong order."], "structure": {"cell": {"a": 4.214, "c": 5.965}, "sites": [["Fe", "1a", 0, 0, 0], ["Rh", "4i", 0, 0.5, 0.2481], ["Zn", "1d", 0.5, 0.5, 0.5], ["Al", "1b", 0, 0, 0.5], ["Al", "1c", 0.5, 0.5, 0]], "relaxed_in": "r²SCAN", "starting_structure": "a calculated one from the Open Quantum Materials Database"}, "values": {"plasma_frequency_eV": 4.47, "rms_fermi_velocity_1e5_m_per_s": 8.15, "resistivity_times_mean_free_path_1e-16_ohm_m2": 21.7, "lowest_plasma_frequency_eV": 4.23, "highest_plasma_frequency_eV": 4.58, "resistivity_times_mean_free_path_along_best_axis_1e-16_ohm_m2": 20.2, "resistivity_times_mean_free_path_along_worst_axis_1e-16_ohm_m2": 25.7, "spin_polarisation_of_current_percent": 45}, "ground_state": {"method": "r²SCAN", "program": "dft", "energy_above_hull_meV_per_atom": 13, "magnetic_order": "ferromagnetic"}, "notes_on_the_results": {"notes": ["The plasma frequency is 4.58 eV in the ab plane and 4.23 along c, with a root mean square of 4.47.", "The resistivity times λ is 20.2 × 10⁻¹⁶ Ω m² in the ab plane and 25.7 along c, with a harmonic mean of 21.7.", "The mean plasma frequency is 3.81 eV for the majority spin and 2.33 eV for the minority spin, which add in squares. In these sums the two spins have 0.07 and 0.08 states per eV and atom, with root-mean-square velocities of 10.4 and 5.73 × 10⁵ m/s. With one relaxation time, the current's spin polarisation is 45%, in favour of the majority spin."]}, "run_times": {"this_property": ["r²SCAN single point with band energies, 3 runs (8 atoms, 810 k-points, spin-polarised): from 12 s (bands at 75 k-points) to 22 s (bands at 320 k-points) on 16 vCPUs (AMD EPYC), summing to 48 s.", "BoltzTraP2, band interpolation and Boltzmann transport, 2 runs (8 atoms): 14 s (13 bands, 75 irreducible k-points) and 14 s (12 bands, 189 irreducible k-points) on 4 vCPUs (AMD EPYC).", "Together these used 15 vCPU-minutes."]}}